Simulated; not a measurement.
{"material": "HfO2 with Ce on 6.25% of the cation sites, as a (001) film at -3% biaxial strain", "wanted": "its permittivity, stiffness and piezoelectric constants", "series": ["Fluorite oxides with 2 Ce on cation sites, in a cell of 32 formula units, as a (001) film at -3% strain: the host changes", "HfO2 with 2 X on cation sites, in a cell of 32 formula units, as a (001) film at -3% strain: the element X changes", "HfO2 with 2 Ce on cation sites, in a cell of 32 formula units, as a (001) film: the strain changes"], "method": "Plane-wave PAW DFT in our DFT code, at 0 K, in a neutral periodic cell of 32 formula units, Hf30Ce2O64, with a smooth cutoff centred at 570 eV (510 in HSE06). Structures were searched with the learned potential PET-MAD, and relaxed on the forces of r²SCAN+rVV10. The cations are in one fixed quasi-random arrangement. The search for the tetragonal phase leans against forms in which Hf and Zr lose their eighth bond, so such a form can lie lower. The film is a bulk cell with no surfaces, whose plane is held at this strain from the same composition's stress-free polar phase (positive is tensile). It can stretch and shear out of that plane. The other phases are clamped to that plane, each in the lowest of the orientations that fit it best. One that wasn't found may last in an orientation that fits less well. Values in r²SCAN, PBEsol and LDA are each relaxed again in that functional, on its own lattice. Gaps are between the last filled and the first empty level on four k-points that include Γ, after a search for lower electronic states, and HSE06's are on the r²SCAN+rVV10 structures. Optical permittivities and Born charges are by perturbation theory, on k-points that our DFT code refines. The ions' harmonic response, the stiffness and the Berry phases are by finite differences on the k-point (¼, ¼, ¼).", "definitions": "Permittivities are relative and at fixed strain, stiffnesses are at fixed field, and piezoelectric constants are the proper ones. All are those of one domain, with no part from moving walls, hopping defects or a change of phase. Axes 1, 2 and 3 are x, y and z, which lie along or near each cell's a, b and c. In the polar phase a is the long axis, and c points along the polarisation as counted from the fluorite structure. The tetragonal phase has a cell like the fluorite's, and its fourfold axis is that of its largest shift, which is usually a. d33f is along the normal of the film, with the plane across it clamped. A mean is a third of the trace. Stiffnesses are the slopes of the stress in the strained state, and C13 is that of σ3. The effective polar frequency is that at which one vibration with all the Born charges' strength would give the ions' part of the permittivity. The shifts are means along axis 3, for a field or a strain along it, and linearity is tested only there. Coordinations are Hoppe's effective ones.", "known_errors": ["Mean errors of r²SCAN+rVV10 against measurements at room temperature, with marks that were set beforehand: monoclinic and polar fluorites' static permittivity, 17% on 4 values (mark 25%); bulk yttria-stabilised zirconia's static permittivity, 21% on 4 values (mark 20%) and 44% on 1 change with doping, which misses; doped tetragonal and cubic films' static permittivity, 41% on 6 values (mark 25%), which misses; yttria-stabilised zirconia's optical permittivity, 9% on 1 value (mark 10%).", "For HfO2 and its alloys alone, the sizes were off by these amounts: static permittivity −31 to +145% (8 values).", "For ZrO2 and its alloys alone, the sizes were off by these amounts: static permittivity −11 to +27% (6 values); optical permittivity +9% (1 value).", "Laboratories differ by up to about half on these permittivities. Stiffnesses, piezoelectric constants, strained films and uncompensated vacancies weren't checked against measurements.", "Against denser k-meshes, in one or two doped cells, the semilocal permittivities, stiffnesses and e33 moved by 0.2% at most, and the shears' e by under 2%, but the one k-point splits tetragonal HfO2's two equal principal values by up to 6%.", "In 16 polar cells VASP, along our DFT code's patterns of shifts, differed on average by 2.9% in the ions' part of ε33, 3.7% in e33 and 0.6% in C33.", "In 3 doped hafnias, the standard deviation between two or three quasi-random arrangements was 0 to 2% in the monoclinic phase's mean static permittivity, 1 to 5% in the polar one's, 18 to 39% in the tetragonal one's and 7 to 43% in e33.", "In 5 doped zirconias, the standard deviation between two or three quasi-random arrangements was 0 to 1% in the monoclinic phase's mean static permittivity, 1 to 10% in the polar one's, 2 to 7% in the tetragonal one's and 3 to 32% in e33."], "doubts": ["Some of these results are doubtful; see the notes after them."], "phases": {"polar orthorhombic (Pca2₁)": {"mean_static_permittivity": {"r²SCAN+rVV10": 20.3, "r²SCAN": 20.7, "PBEsol": 21.5, "LDA": 20.7}, "static_permittivity_normal_to_the_film": {"r²SCAN+rVV10": 22.0, "r²SCAN": 22.4, "PBEsol": 23.0, "LDA": 22.0}, "static_permittivity_11_22_33": {"r²SCAN+rVV10": [17.9, 21.0, 22.0], "r²SCAN": [18.3, 21.4, 22.4], "PBEsol": [19.0, 22.6, 23.0], "LDA": [18.3, 21.9, 22.0]}, "mean_optical_permittivity": {"r²SCAN+rVV10": 4.9, "r²SCAN": 4.88, "PBEsol": 5.34, "LDA": 5.36}, "e33_C_per_m2": {"r²SCAN+rVV10": -0.61, "r²SCAN": -0.41, "PBEsol": -0.53, "LDA": -0.73}, "e31_C_per_m2": {"r²SCAN+rVV10": -0.66, "r²SCAN": -0.73, "PBEsol": -0.62, "LDA": -0.52}, "e32_C_per_m2": {"r²SCAN+rVV10": -1.57, "r²SCAN": -1.51, "PBEsol": -1.5, "LDA": -1.5}, "e15_C_per_m2": {"r²SCAN+rVV10": 0.07, "r²SCAN": 0.05, "PBEsol": 0.09, "LDA": 0.13}, "e24_C_per_m2": {"r²SCAN+rVV10": 0.86, "r²SCAN": 0.85, "PBEsol": 0.9, "LDA": 0.93}, "d33f_pm_per_V": {"r²SCAN+rVV10": -1.38, "r²SCAN": -0.94, "PBEsol": -1.26, "LDA": -1.65}, "C11_C22_C33_GPa": {"r²SCAN+rVV10": [487, 416, 447], "r²SCAN": [477, 418, 447], "PBEsol": [465, 398, 431], "LDA": [493, 416, 451]}, "C23_C13_C12_GPa": {"r²SCAN+rVV10": [170, 160, 225], "r²SCAN": [168, 154, 218], "PBEsol": [165, 157, 217], "LDA": [175, 173, 234]}, "C44_C55_C66_GPa": {"r²SCAN+rVV10": [101, 110, 160], "r²SCAN": [100, 105, 156], "PBEsol": [93, 101, 150], "LDA": [97, 108, 159]}, "gap_eV": {"r²SCAN+rVV10": 2.51, "r²SCAN": 2.47, "PBEsol": 2.19, "LDA": 2.23, "HSE06": 4.18}, "lattice_constants_A": {"r²SCAN+rVV10": [5.094, 4.895, 5.182], "r²SCAN": [5.11, 4.906, 5.194], "PBEsol": [5.09, 4.894, 5.182], "LDA": [5.044, 4.856, 5.142]}, "what_explains_them_in_r²SCAN+rVV10": {"angles_deg": [89.6, 90.0, 90.0], "volume_per_cation_site_A3": 32.3, "density_g_per_cm3": 10.698, "by_element": {"Ce": {"coordination": 6.6, "bond_A": 2.234, "bader_charge_e": 2.4, "mean_born_charge_e": 5.51, "shift_against_O_pm_per_MV_per_cm": 0.96, "shift_against_O_pm_per_percent_of_strain": -1.17}, "Hf": {"coordination": 6.8, "bond_A": 2.11, "bader_charge_e": 2.72, "mean_born_charge_e": 5.24, "shift_against_O_pm_per_MV_per_cm": 0.66, "shift_against_O_pm_per_percent_of_strain": -0.62}, "O": {"coordination": 3.4, "bond_A": 2.113, "bader_charge_e": -1.35, "mean_born_charge_e": -2.63}}, "mean_stress_in_the_plane_GPa": -15.7, "anions'_mean_polar_shift_A": 0.297, "effective_polar_frequency_per_cm": 328, "ions'_part_of_the_permittivity_33": {"linear": 17.2, "between fields of ±1 MV/cm": 17.2}, "with_the_ions_clamped": {"e33_C_per_m2": 0.69, "C33_GPa": 473}, "ions'_part_of_e33_C_per_m2": {"linear": -1.29, "between strains of ±0.5%": -1.29}}}, "tetragonal (P4₂/nmc)": {"orientation": "It has its fourfold axis along the film's normal.", "mean_static_permittivity": {"r²SCAN+rVV10": 50.9, "r²SCAN": 65.7, "PBEsol": 52.8, "LDA": 40.7}, "static_permittivity_normal_to_the_film": {"r²SCAN+rVV10": 17.6, "r²SCAN": 17.8, "PBEsol": 18.9, "LDA": 19.0}, "static_permittivity's_principal_values": {"r²SCAN+rVV10": [17.6, 56.8, 78.2], "r²SCAN": [17.8, 72.0, 107.2], "PBEsol": [18.9, 57.9, 81.5], "LDA": [19.0, 44.6, 58.4]}, "mean_optical_permittivity": {"r²SCAN+rVV10": 4.91, "r²SCAN": 4.88, "PBEsol": 5.36, "LDA": 5.41}, "gap_eV": {"r²SCAN+rVV10": 2.73, "r²SCAN": 2.67, "PBEsol": 2.41, "LDA": 2.49, "HSE06": 4.28}, "lattice_constants_A": {"r²SCAN+rVV10": [5.094, 4.895, 5.246], "r²SCAN": [5.11, 4.906, 5.272], "PBEsol": [5.09, 4.894, 5.233], "LDA": [5.044, 4.856, 5.167]}, "share_of_Hf_and_Zr_with_eight_bonds_of_those_that_vacancies_allow": {"r²SCAN+rVV10": 1.0, "r²SCAN": 1.0, "PBEsol": 1.0, "LDA": 1.0}, "what_explains_them_in_r²SCAN+rVV10": {"volume_per_cation_site_A3": 32.7, "density_g_per_cm3": 10.567, "by_element": {"Ce": {"coordination": 7.4, "bond_A": 2.27, "bader_charge_e": 2.41, "mean_born_charge_e": 5.37, "shift_against_O_pm_per_MV_per_cm": 0.41}, "Hf": {"coordination": 6.5, "bond_A": 2.123, "bader_charge_e": 2.73, "mean_born_charge_e": 5.31, "shift_against_O_pm_per_MV_per_cm": 0.48}, "O": {"coordination": 3.3, "bond_A": 2.13, "bader_charge_e": -1.36, "mean_born_charge_e": -2.66}}, "mean_stress_in_the_plane_GPa": -9.4, "anions'_mean_tetragonal_shift_along_a_b_c_A": [0.0, 0.02, 0.26], "effective_polar_frequency_per_cm": 188, "ions'_part_of_the_permittivity_33": {"linear": 12.9, "between fields of ±1 MV/cm": 12.9}}}, "monoclinic (P2₁/c)": {"orientation": "It has its long axis (when stress-free) along the film's normal and its twofold axis in the film's plane.", "mean_static_permittivity": {"r²SCAN+rVV10": 17.2, "r²SCAN": 17.7, "PBEsol": 18.1, "LDA": 17.4}, "static_permittivity_normal_to_the_film": {"r²SCAN+rVV10": 15.2, "r²SCAN": 15.4, "PBEsol": 15.8, "LDA": 15.1}, "static_permittivity's_principal_values": {"r²SCAN+rVV10": [14.8, 17.9, 19.0], "r²SCAN": [15.0, 18.4, 19.7], "PBEsol": [15.5, 18.7, 20.2], "LDA": [14.9, 18.0, 19.3]}, "mean_optical_permittivity": {"r²SCAN+rVV10": 4.75, "r²SCAN": 4.71, "PBEsol": 5.16, "LDA": 5.19}, "gap_eV": {"r²SCAN+rVV10": 2.68, "r²SCAN": 2.61, "PBEsol": 2.36, "LDA": 2.42, "HSE06": 4.36}, "lattice_constants_A": {"r²SCAN+rVV10": [5.094, 4.895, 5.41], "r²SCAN": [5.11, 4.906, 5.452], "PBEsol": [5.09, 4.894, 5.427], "LDA": [5.044, 4.856, 5.37]}, "what_explains_them_in_r²SCAN+rVV10": {"angles_deg": [97.5, 90.0, 90.0], "volume_per_cation_site_A3": 33.43, "density_g_per_cm3": 10.335, "by_element": {"Ce": {"coordination": 6.5, "bond_A": 2.216, "bader_charge_e": 2.4, "mean_born_charge_e": 5.53, "shift_against_O_pm_per_MV_per_cm": 0.56}, "Hf": {"coordination": 6.6, "bond_A": 2.101, "bader_charge_e": 2.71, "mean_born_charge_e": 5.19, "shift_against_O_pm_per_MV_per_cm": 0.4}, "O": {"coordination": 3.4, "bond_A": 2.106, "bader_charge_e": -1.35, "mean_born_charge_e": -2.6}}, "mean_stress_in_the_plane_GPa": -14.7, "effective_polar_frequency_per_cm": 361, "ions'_part_of_the_permittivity_33": {"linear": 10.6, "between fields of ±1 MV/cm": 10.6}}}}, "changes": {"from": "HfO2 with Ce on 6.25% of the cation sites, as a (001) film at 0% biaxial strain", "the polar phase's static permittivity normal to the film": {"r²SCAN+rVV10": -0.9, "r²SCAN": -1.2, "PBEsol": -0.9, "LDA": -0.6, "methods_agree_on_the_sign": "yes"}, "the polar phase's e33, in C/m²": {"r²SCAN+rVV10": 0.87, "r²SCAN": 0.94, "PBEsol": 0.88, "LDA": 0.82, "methods_agree_on_the_sign": "yes"}, "the polar phase's d33 with its plane clamped, in pm/V": {"r²SCAN+rVV10": 2.39, "r²SCAN": 2.46, "PBEsol": 2.47, "LDA": 2.33, "methods_agree_on_the_sign": "yes"}, "the monoclinic phase's static permittivity normal to the film, with its long axis (when stress-free) along the film's normal and its twofold axis in the film's plane": {"r²SCAN+rVV10": -0.3, "r²SCAN": -0.5, "PBEsol": -0.4, "LDA": -0.3, "methods_agree_on_the_sign": "yes"}}, "r²SCAN+rVV10_structure_of_the_polar_phase": {"cell_A": [[10.188, 0.0, 0.0], [0.0, 9.789, 0.0], [-0.003, 0.076, 10.363]], "fractional_positions": {"Ce": "0.9890 0.0006 0.9923; 0.7600 0.4976 0.7433", "Hf": "0.9834 0.9883 0.5007; 0.0183 0.7580 0.7484; 0.0178 0.7593 0.2490; 0.9835 0.4881 0.0022; 0.9863 0.4879 0.4955; 0.0180 0.2620 0.7480; 0.0173 0.2619 0.2546; 0.7624 0.9878 0.7451; 0.7681 0.9884 0.2521; 0.7326 0.7632 0.0054; 0.7321 0.7608 0.4971; 0.7672 0.4905 0.2500; 0.7313 0.2624 0.0015; 0.7327 0.2549 0.4963; 0.4820 0.9910 0.0023; 0.4814 0.9878 0.5003; 0.5142 0.7620 0.7540; 0.5162 0.7604 0.2501; 0.4840 0.4908 0.0017; 0.4834 0.4881 0.5000; 0.5156 0.2550 0.7507; 0.5172 0.2589 0.2504; 0.2660 0.9888 0.7501; 0.2667 0.9898 0.2516; 0.2346 0.7560 0.0008; 0.2322 0.7581 0.5003; 0.2684 0.4886 0.7502; 0.2685 0.4903 0.2523; 0.2352 0.2646 0.0035; 0.2345 0.2578 0.5003", "O": "0.8668 0.8493 0.8709; 0.8774 0.8447 0.6237; 0.8724 0.8492 0.3757; 0.8756 0.8477 0.1299; 0.9408 0.5867 0.8207; 0.8172 0.5838 0.5441; 0.9405 0.5819 0.3087; 0.8124 0.5846 0.0630; 0.8777 0.3403 0.8800; 0.8819 0.3464 0.6190; 0.8702 0.3505 0.3745; 0.8791 0.3519 0.1278; 0.9343 0.0818 0.7888; 0.8093 0.0781 0.5566; 0.9372 0.0856 0.3163; 0.8092 0.0905 0.0730; 0.6183 0.9025 0.8773; 0.6261 0.8933 0.6249; 0.6195 0.8968 0.3765; 0.6283 0.9009 0.1276; 0.6810 0.6716 0.8294; 0.5730 0.6519 0.5806; 0.6863 0.6644 0.3150; 0.5636 0.6635 0.0704; 0.6131 0.3901 0.8793; 0.6249 0.3860 0.6183; 0.6205 0.3973 0.3737; 0.6296 0.3989 0.1262; 0.6866 0.1615 0.8167; 0.5642 0.1559 0.5693; 0.6851 0.1618 0.3163; 0.5614 0.1642 0.0676; 0.3701 0.8513 0.8764; 0.3785 0.8487 0.6255; 0.3696 0.8502 0.3757; 0.3810 0.8518 0.1254; 0.4376 0.5851 0.8190; 0.3168 0.5858 0.5667; 0.4371 0.5872 0.3198; 0.3155 0.5858 0.0697; 0.3690 0.3499 0.8749; 0.3798 0.3493 0.6254; 0.3716 0.3503 0.3756; 0.3806 0.3524 0.1265; 0.4320 0.0856 0.8181; 0.3139 0.0853 0.5702; 0.4360 0.0858 0.3188; 0.3117 0.0871 0.0684; 0.1254 0.8881 0.8689; 0.1293 0.8968 0.6239; 0.1202 0.8971 0.3759; 0.1369 0.8906 0.1291; 0.1887 0.6597 0.8157; 0.0651 0.6594 0.5686; 0.1863 0.6611 0.3200; 0.0634 0.6638 0.0645; 0.1227 0.3979 0.8763; 0.1316 0.3958 0.6258; 0.1234 0.3971 0.3762; 0.1308 0.4034 0.1280; 0.1767 0.1536 0.8301; 0.0650 0.1624 0.5640; 0.1871 0.1623 0.3196; 0.0677 0.1741 0.0789"}}, "notes_on_the_results": {"doubts": ["The methods disagree widely on the polar phase's e33, in C/m²: from -0.73 to -0.41.", "The methods disagree widely on the tetragonal phase's mean static permittivity: from 40.7 to 65.7."]}, "run_times": ["one phase's search with PET-MAD, and its r²SCAN+rVV10 relaxations in our DFT code, 6 runs (96 atoms): 307 to 519 s each on 4 vCPUs (AMD EPYC).", "one phase's r²SCAN+rVV10 relaxations in our DFT code as a clamped film, with starts and steps from PET-MAD, 3 runs (96 atoms): 189 to 361 s each on 8 vCPUs (AMD EPYC).", "r²SCAN+rVV10 relaxations and responses to fields and strains, for 3 phases, in our DFT code (96 atoms): 5,372 s on 16 vCPUs (AMD EPYC).", "the phases relaxed again in r²SCAN, in our DFT code, with steps from PET-MAD (96 atoms): 269 s on 8 vCPUs (AMD EPYC).", "r²SCAN relaxations and responses to fields and strains, for 3 phases, in our DFT code (96 atoms): 3,714 s on 16 vCPUs (AMD EPYC).", "the phases relaxed again in PBEsol, in our DFT code, with steps from PET-MAD (96 atoms): 206 s on 8 vCPUs (AMD EPYC).", "PBEsol relaxations and responses to fields and strains, for 3 phases, in our DFT code (96 atoms): 1,455 s on 16 vCPUs (AMD EPYC).", "the phases relaxed again in LDA, in our DFT code, with steps from PET-MAD (96 atoms): 292 s on 8 vCPUs (AMD EPYC).", "LDA relaxations and responses to fields and strains, for 3 phases, in our DFT code (96 atoms): 1,337 s on 16 vCPUs (AMD EPYC).", "HSE06 single points in our DFT code, with a search for lower electronic states (96 atoms): 41 s on one H200."]}